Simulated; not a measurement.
{"formula": "CaYPuO6", "space_group": "P-31c", "property": "band gap", "method": {"name": "HSE06, without phonons or spin–orbit coupling", "program": "dft", "known_error": "We have no test on such magnets, and in our tests on four magnetic dioxides of actinides HSE06 missed the measured gap by 0.3 eV on average."}, "notes": ["The least direct gap is taken within one spin.", "Spin–orbit coupling, which is left out, splits a partly filled f shell, and may change this gap markedly.", "The remaining notes are on the crystal's structure and ground state.", "A partly filled 5f shell has several states in r²SCAN, and a calculation can end in one that is up to 0.1 eV per atom above the lowest, with another gap and another ranking of the magnetic orders.", "r²SCAN puts the filled 5f levels of plutonium too high and the empty ones too low, so the real gap may be much wider than r²SCAN's, as it was by 1.5 to 2 eV in our tests of three dioxides.", "r²SCAN can choose the wrong magnetic order, or give one to a crystal that really has none."], "caution": "The crystal's structure or ground state is in some doubt; see the notes after the results.", "values": {"band_gap_eV": 3.18, "gap_type": "indirect", "valence_top_at": "Γ", "conduction_bottom_at": "M", "least_direct_gap_eV": 3.21, "least_direct_gap_at": "Γ", "band_gap_with_spin_orbit_eV": null}, "structure": {"cell": {"a": 5.723, "c": 9.381}, "sites": [["Ca", "2b", 0, 0, 0], ["Y", "2c", "1/3", "2/3", 0.25], ["Pu", "2d", "2/3", "1/3", 0.25], ["O", "12i", 0.0341, 0.3749, 0.6363]], "relaxed_in": "r²SCAN", "starting_structure": "a calculated one from the Alexandria database"}, "ground_state": {"method": "r²SCAN", "program": "dft", "energy_above_hull_meV_per_atom": 83, "band_gap_eV": 2.06, "band_gap_with_spin_orbit_eV": 1.61, "magnetic_order": "ferromagnetic", "kind_of_order_is_decided_in_this_method": false}, "notes_on_the_results": {"notes": ["Both edges belong to the majority spin.", "HSE06 with spin–orbit coupling isn't set up here for magnets. The change that the coupling makes in r²SCAN would leave a gap of 2.73 eV, but what it does to this partly filled shell there needn't hold in HSE06.", "The remaining notes are on the crystal's structure and ground state.", "The ground state's moments on plutonium are the spins alone, without the orbital moments that spin–orbit coupling brings. The real moments on plutonium, and their order, may be quite different, or they may vanish.", "The magnetic order is undecided, since the lowest states are too close to rank with confidence.", "The gap depends on the order: in r²SCAN and on the same k-points, another state, with opposed spins and no net moment, has a gap that is 0.09 eV wider."]}, "run_times": {"this_property": ["HSE06 single point with band energies, 2 runs (18 atoms, 48 k-points, bands at 2 k-points, spin-polarised): 2.8 to 4.3 min each on 16 vCPUs (Intel Xeon).", "PBEsol+U single point, 2 runs (18 atoms, 12 k-points, spin-polarised): 9 to 18 s each on 4 vCPUs (Intel Xeon).", "PBEsol+U search for the lowest filling of the orbitals (18 atoms, 12 k-points, spin-polarised, light settings): 2.0 min on 4 vCPUs (Intel Xeon).", "Together these used 2.1 vCPU-hours."]}}